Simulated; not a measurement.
{"formula": "AgIrS2", "space_group": "R-3m", "property": "band gap under pressure", "method": {"name": "r²SCAN, from cells of slightly less and more volume with the shape and atoms relaxed, at 0 K", "program": "dft", "known_error": "In our tests of r²SCAN on nine mostly stiff crystals without moments, the gap's dE/d ln V was on average 1.0 eV from the measured one and its dE/dP 7 meV per GPa, though a soft crystal's error per GPa can be many times that."}, "notes": ["The slopes leave out spin–orbit coupling, which can change them.", "The remaining notes are on the crystal's structure and ground state.", "r²SCAN puts Cu's and Ag's filled d levels too high, so such a compound's gap is typically 0.6 to 1.1 eV too narrow, and can close."], "caution": "Some of these results are doubtful; see the notes after them.", "values": {"gap_slope_with_pressure_meV_per_GPa": 6.8, "gap_slope_with_log_volume_eV": -0.73, "least_direct_gap_slope_with_log_volume_eV": -0.07, "hydrostatic_bulk_modulus_GPa": 106}, "structure": {"cell": {"a": 3.571, "c": 21.307}, "sites": [["Ag", "3a", 0, 0, 0], ["Ir", "3b", 0, 0, 0.5], ["S", "6c", 0, 0, 0.1117]], "relaxed_in": "r²SCAN", "starting_structure": "a calculated one from the Alexandria database"}, "ground_state": {"method": "r²SCAN", "program": "dft", "energy_above_hull_meV_per_atom": 0, "band_gap_eV": 1.07, "band_gap_with_spin_orbit_eV": 1.09, "magnetic_order": "none"}, "notes_on_the_results": {"notes": ["With 2% less and more volume (steps of 0.02 in ln V), and the shape and atoms relaxed, the pressure changes by +2.22 and −2.04 GPa, which is a bulk modulus of 106 GPa. Each 1% of volume changes a by 0.40% and c by 0.19%.", "The r²SCAN gap changes by +15 meV when squeezed and by −15 meV when stretched, so dE/d ln V is −0.73 eV and dE/dP is 6.8 meV per GPa.", "The least direct gap changes by +1 meV when squeezed and by −2 meV when stretched, so its dE/d ln V is −0.07 eV and its dE/dP is 0.7 meV per GPa.", "A slope of under 1 eV in the volume is within the method's error, so even its sign is unsure."]}, "run_times": {"this_property": ["r²SCAN relaxation in a fixed cell, 5 runs (4 atoms, 578 k-points): from 7 s (1 step) to 17 s (3 steps) on 4 vCPUs (Intel Xeon), summing to 57 s.", "r²SCAN single point with band energies, 3 runs (4 atoms, 196 k-points, bands at 40 k-points): 6 s each on 4 vCPUs (Intel Xeon), summing to 18 s.", "Together these used 5.0 vCPU-minutes."]}}